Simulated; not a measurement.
{"formula": "NiV11O18", "space_group": "P1", "property": "relaxed structure and formation energy", "method": {"name": "r²SCAN+U (U = 2.4 eV on Ni and 1 eV on V)", "program": "dft", "known_error": "On oxides and halides with a U in our tests, it missed measured formation enthalpies by 0.03 eV per atom and volumes by 1% on average. Its competing phases and elements may have used one too. Put on one zero, their energies agreed within 0.13 meV per atom in nine of ten, but about one magnetic run in fifty ended in another state."}, "notes": ["A learned potential took the relaxation's first steps, and DFT finished it. No distortion of lower symmetry was looked for, except any that an order of spins or orbitals brings, so the crystal may be unstable against one.", "The hull is built from a list of measured and predicted phases of these elements, in the same method. Most of those were relaxed by a learned potential and then loosely by DFT, which in a few left the potential's cell as it was.", "The energies of the metals with a U, and of O₂, F₂ and Cl₂, each have a shift that is fitted to measured formation enthalpies.", "The states at the Fermi level are averaged over about 0.1 eV.", "A label such as V1 counts that element's sites, in the structure's order.", "The formation energy is relative to Ni's fitted energy, V's fitted energy and O₂'s fitted energy.", "Our list of phases has no other structure of this formula, so none was compared.", "The relaxed crystal is itself among the listed phases, one from the Materials Project.", "r²SCAN+U can choose the wrong magnetic order, or give one to a crystal that really has none."], "caution": "Some of these results are doubtful; see the notes after them.", "structure": {"cell": {"a": 5.457, "b": 7.411, "c": 8.701, "alpha": 113.05, "beta": 105.45, "gamma": 96.49}, "sites": [["Ni", "1a", 0.0083, -0.0025, -0.0008], ["V", "1a", 0.2623, 0.3632, 0.3283], ["V", "1a", 0.2654, 0.8672, 0.3309], ["V", "1a", 0.3354, 0.3331, 0.6662], ["V", "1a", 0.3383, 0.8335, 0.6662], ["V", "1a", 0.6031, 0.7034, -0.0008], ["V", "1a", 0.6037, 0.1933, 0.9966], ["V", "1a", 0.6659, 0.6621, 0.3297], ["V", "1a", 0.6652, 0.1638, 0.3324], ["V", "1a", 0.9332, 0.5351, 0.6672], ["V", "1a", 0.9343, 0.031, 0.6673], ["V", "1a", 1.0009, 0.4985, 0.9974], ["O", "1a", 0.0015, 0.3095, 0.1035], ["O", "1a", 0.031, 0.3288, 0.764], ["O", "1a", 0.0265, 0.329, 0.4626], ["O", "1a", 0.2343, 0.0313, 0.5621], ["O", "1a", 0.2425, 0.0379, 0.866], ["O", "1a", 0.268, 0.0646, 0.2384], ["O", "1a", 0.3416, 0.641, 0.7687], ["O", "1a", 0.3617, 0.6622, 0.1246], ["O", "1a", 0.3656, 0.6604, 0.4318], ["O", "1a", 0.5628, 0.3663, 0.535], ["O", "1a", 0.5692, 0.3661, 0.2256], ["O", "1a", 0.596, 0.3961, 0.8957], ["O", "1a", 0.6722, 0.9653, 0.4355], ["O", "1a", 0.687, 0.9952, 0.1043], ["O", "1a", 0.6958, 0.9999, 0.7906], ["O", "1a", 0.8983, 0.6937, 0.8935], ["O", "1a", 0.9023, 0.7024, 0.2049], ["O", "1a", 0.9289, 0.7244, 0.5622]], "relaxed_in": "r²SCAN+U (U = 2.4 eV on Ni and 1 eV on V)", "before_relaxation": {"source": "a calculated one from the Materials Project", "space_group": "P1", "cell": {"a": 5.459, "b": 7.399, "c": 8.627, "alpha": 112.73, "beta": 104.93, "gamma": 97.77}, "sites": [["Ni", "1a", 0, 0, 0], ["V", "1a", 0.2726, 0.3632, 0.3293], ["V", "1a", 0.2752, 0.8682, 0.3313], ["V", "1a", 0.3226, 0.3331, 0.6653], ["V", "1a", 0.3339, 0.8348, 0.6661], ["V", "1a", 0.6023, 0.7011, 0.0014], ["V", "1a", 0.6089, 0.1927, 0.9951], ["V", "1a", 0.6599, 0.6643, 0.3289], ["V", "1a", 0.6641, 0.1678, 0.337], ["V", "1a", 0.9332, 0.5316, 0.668], ["V", "1a", 0.944, 0.0298, 0.6682], ["V", "1a", 0.9829, 0.4949, 0.9943], ["O", "1a", 0.0064, 0.3114, 0.1041], ["O", "1a", 0.0232, 0.3246, 0.7674], ["O", "1a", 0.0285, 0.3301, 0.4574], ["O", "1a", 0.2382, 0.0338, 0.5594], ["O", "1a", 0.245, 0.0388, 0.8708], ["O", "1a", 0.264, 0.0633, 0.2354], ["O", "1a", 0.3399, 0.6402, 0.7692], ["O", "1a", 0.356, 0.6615, 0.1236], ["O", "1a", 0.3602, 0.6605, 0.4318], ["O", "1a", 0.5661, 0.3717, 0.5409], ["O", "1a", 0.5728, 0.3654, 0.2247], ["O", "1a", 0.584, 0.3912, 0.8932], ["O", "1a", 0.6792, 0.9703, 0.4358], ["O", "1a", 0.6868, 0.9957, 0.1043], ["O", "1a", 0.6965, 0.9961, 0.7882], ["O", "1a", 0.8983, 0.6971, 0.8954], ["O", "1a", 0.9039, 0.7023, 0.2057], ["O", "1a", 0.925, 0.7244, 0.5611]]}}, "values": {"formation_energy_eV_per_atom": -2.419, "energy_above_hull_meV_per_atom": 15, "band_gap_eV": 0.0, "states_at_fermi_level_per_eV_per_atom": 0.23, "unenhanced_sommerfeld_coefficient_mJ_per_K2_per_mol_of_atoms": 0.55, "density_g_per_cm3": 4.98, "volume_Å3_per_atom": 10.09, "magnetic_order": "ferrimagnetic", "kind_of_order_is_decided_in_this_method": false, "net_moment_μB_per_formula_unit": 19.0, "dimensions_of_bonding": 3, "is_polar": true, "nearest_neighbours_Å": {"V–O": 1.93, "Ni–O": 2.01}, "neighbours": {"Ni": "6 O (3 at 2.01, 2 at 2.14 and 1 at 2.18 Å) [NiO₆ octahedron, angles 78 to 102°]", "V1, V2, V3, V4, V5, V6, V7, V8, V9, V10 and V11": "6 O at 1.93 to 2.10 Å [VO₆ octahedron, angles 78 to 102°]", "O1, O6 and O16": "3 V at 1.93 to 2.05 Å and 1 Ni at 2.01 to 2.14 Å", "O2, O3, O4, O7, O8, O9, O10, O11, O12, O13, O17 and O18": "4 V at 1.95 to 2.10 Å", "O5": "3 V (1 at 1.94, 1 at 2.04 and 1 at 2.05 Å) and 1 Ni at 2.01 Å", "O14 and O15": "3 V at 1.93 to 2.06 Å and 1 Ni at 2.14 to 2.18 Å"}, "shortest_distances_of_other_pairs_Å": {"Ni–V": 2.78, "V–V": 2.78}, "lowest_mixture_of_other_formulas": [{"formula": "V3O5", "space_group": "P-1", "share_of_atoms": 0.8, "formation_energy_eV_per_atom": -2.519, "structure_is_from": "the Materials Project"}, {"formula": "V2O3", "space_group": "C2/c", "share_of_atoms": 0.167, "formation_energy_eV_per_atom": -2.517, "structure_is_from": "the Materials Project"}, {"formula": "Ni", "share_of_atoms": 0.033}], "energy_above_that_mixture_meV_per_atom": 15}, "notes_on_the_results": {"notes": ["Through its 6 O, Ni shares a face with 1 V, edges with 3 V, and corners with 9 V. Through its 6 O, each V shares faces with 0 to 1 Ni and 0 to 1 V, edges with 0 to 1 Ni and 2 to 3 V, and corners with 0 to 2 Ni and 7 to 9 V (V–O–V 120 to 137°).", "The lowest calculated mixture of competing phases rests on the fitted energy of Ni, with which that metal's compounds are usually off by 0.1 eV for each of its atoms, and seldom by over 0.3. Alloys and other metal-rich compounds of Ni are left out in r²SCAN+U, and one of them might lower the mixture.", "The magnetic order is undecided, since the lowest states are too close to rank with confidence.", "The gap depends on the order: in r²SCAN+U and on the same k-points, another state, with opposed spins and no net moment, has a gap of 0.26 eV.", "Occupations of the d shells' natural orbitals, out of 1 for each spin, with U = 2.4 eV on Ni and 1 eV on V: Ni, majority 1.00 × 2, 0.99 × 3 and minority 0.99 × 3, 0.17, 0.16; V1, majority 0.95, 0.94, 0.28, 0.25, 0.19 and minority 0.21, 0.20, 0.10, 0.07 × 2; V2, majority 0.95, 0.90, 0.27, 0.26, 0.20 and minority 0.22, 0.21, 0.10, 0.08 × 2; V3, majority 0.94 × 2, 0.28, 0.26, 0.20 and minority 0.21, 0.20, 0.10, 0.07 × 2. Other sites are left out.", "The electrons with a U may settle in several states, and this is the lowest that a search found in this cell.", "The crystal comes out as a metal with its U, which suits insulators: a U favours moments, and an order of charges or orbitals that would open a gap can be missed."]}, "run_times": {"relaxation_and_ground_state": ["The learned potential PET-OMat, first guess at the structure, which DFT may not use (30 atoms): 9 s on 4 vCPUs (Intel Xeon).", "r²SCAN+U single point, 2 runs (30 atoms, 45 k-points, spin-polarised): 2.0 to 2.3 min each on 4 vCPUs (Intel Xeon 6975P-C).", "r²SCAN+U single point, 58 runs: from 21 s (30 atoms, 36 k-points, spin-polarised, light settings) to 15 min (30 atoms, 324 k-points, spin-polarised) on 16 vCPUs, summing to 1.8 h.", "r²SCAN+U single point (30 atoms, 324 k-points, spin-polarised): 13 s on one H100 GPU.", "r²SCAN+U search for the lowest filling of the orbitals, 2 runs (30 atoms, 12 k-points, spin-polarised, light settings): 72 s to 3.5 min each on 4 vCPUs.", "r²SCAN+U relaxation, 7 runs (spin-polarised): from 4.2 min (30 atoms, 175 k-points, 5 steps) to 20 min (30 atoms, 175 k-points, 23 steps) on 16 vCPUs (AMD EPYC), summing to 78 min.", "r²SCAN+U single point with band energies, 2 runs (30 atoms, 324 k-points, spin-polarised): 3.1 min (bands at 25 k-points) and 4.9 min (bands at 388 k-points) on 16 vCPUs (AMD EPYC).", "Together these used 53 vCPU-hours and 13 s of an H100."]}}